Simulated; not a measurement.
{"formula": "LaTaN3", "space_group": "C2/m", "property": "Bader charges", "method": {"name": "r²SCAN, with Bader's analysis of the density", "program": "our DFT code", "known_error": "In our tests on over 100 crystals, our DFT code's and VASP's mean charges of an element differed by 0.01 e in the median, and by about 0.3 e at most, in perchlorates, where our DFT code's match a calculation with all the electrons."}, "notes": ["Sites are numbered by element in the order of the structure's list, and are given only where an element's atoms differ by 0.05 e or more.", "A Bader charge is not an oxidation state: in a salt it's usually smaller, and in an alloy it also counts how the atoms share the space.", "Our own script averages the atoms' charges, and gives any maximum of the density on a bond between two like atoms of a non-metal or metalloid to those atoms.", "The values leave out spin–orbit coupling.", "The remaining notes are on the crystal's structure and ground state.", "The gap in r²SCAN is typically 20 to 30% too narrow, by our tests."], "caution": "The crystal's structure or ground state is in some doubt; see the notes after the results.", "values": {"mean_charges_e": {"La": 1.94, "Ta": 2.51, "N": -1.48}, "charges_of_unlike_sites_e": {"N1": -1.7, "N2": -1.63, "N3": -1.12}, "mean_basin_volumes_Å3": {"La": 20.9, "Ta": 11.5, "N": 15.7}}, "structure": {"cell": {"a": 14.783, "b": 3.755, "c": 5.989, "beta": 107.05}, "sites": [["La", "4i", 0.0903, 1, 0.2906], ["Ta", "4i", 0.3388, 1, 0.1221], ["N", "4i", 0.1906, 1, 0.0249], ["N", "4i", 0.3705, 1, 0.4495], ["N", "4i", 0.4639, 1, 0.0497]], "relaxed_in": "r²SCAN", "starting_structure": "a calculated one from the Alexandria database"}, "ground_state": {"method": "r²SCAN", "program": "our DFT code", "energy_above_hull_meV_per_atom": 81, "magnetic_order": "none"}, "notes_on_the_results": {"notes": ["The remaining notes are on the crystal's structure and ground state.", "The crystal's relaxation began in space group P-1 with 10 atoms in the primitive cell, and ended within 0.03 Å of the higher symmetry of space group C2/m.", "Another structure of this formula, one from the Materials Project in space group P2_1/c, lies 22 meV per atom below the crystal."]}, "run_times": {"this_property": ["Our DFT code, r²SCAN single point with Bader charges (10 atoms, 300 k-points): 7 s on 16 vCPUs (AMD EPYC)."]}}